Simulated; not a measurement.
{"title": "Electromigration: the electrons' wind on dissolved Ta as it jumps into a vacancy of Au", "method": "Plane-wave PAW DFT, at 570 eV with a Fermi–Dirac smearing of 0.1 eV and no spin–orbit coupling, in a cell of 64 sites at the cold lattice. r²SCAN relaxed this named jump's ends, from shaken starts, and its path, by a nudged elastic band of five images, and searched its start and top for lower electronic states. Other routes through the crystal weren't searched here. On a spline through that band, and with no further relaxation, 13 images (half of them by symmetry) gave self-consistent Hamiltonians on 4×4×4 k-points, which the program projected on s, p and d orbitals on 2×2×2. The highest energy is that of a parabola through the top three. The wind is from our own script, and not from that program. It sets each Hamiltonian into the infinite crystal, solves for the scattered waves at the Fermi level (broadened by 0.06 eV) to all orders, fills them as a current would with one relaxation time for all, and sums their work on the atom and its yielding neighbours. Between images it interpolates the Hamiltonians by a cubic, and takes more points of that wherever the force peaks. PBEsol, RPBE and LAK take the same path, scaled to each one's own volume of the crystal, and start from the same spin state. This is a jump in the bulk, whereas atoms in a thin line mostly move along its boundaries and faces. LAK's energies aren't given.", "our tests": "From cells of 64 sites to ones of 108 or 125, r²SCAN's K changed by 1 to 11% for the own atoms of Al, Cu and Mo, by 9 µΩ·cm (over half of a value near zero) for Rh's, and by 40% for Ni in NiAl. From about 100 sites to twice as many, it changed by 7% for that jump and by 4% for one of Al in CuAl2. Twice as many images changed it by 2% or less for Mn in Cu and Nb in Al3Nb, by 3 and 12 µΩ·cm (17% and nearly all, of values near zero) for Ir in IrAl and Rh in RhSi, and by 6 to 48% for Co in Cu, Rh, Ir, W and Co2Si, whose electronic state seems to switch on the way. A band of 11 images changed it by at most 5% in five crooked jumps, and twice the broadening raised Mo's by 11%. On unrelaxed jumps in PBEsol, a rough second route through the program's own linear response gave the force at the top within about 15% in Cu and Al and 35% in Mo. The single relaxation time is untested, and matters most where electrons and holes nearly cancel.", "lab check": "This method missed its lab check. Against 14 firmly measured effective charges times resistivities, nearly all in noble or simple metals, the main method had the wrong sign in 1 (sodium, whose cold cell distorted), and erred by a factor of 1.7 on average, with a wrong sign counted as tenfold. Against 14 less certain ones it had the wrong sign in 4, and the factor was 3.3. In transition metals its sign was wrong in 3 of 4. Most measurements include the direct force, and laboratories differ severalfold. We found none for Ru, Mo, Rh, Ir, W or a compound.", "host": {"formula": "Au", "structure": "fcc", "space group": "Fm-3m (225)", "a, b and c in r²SCAN, Å": [4.124, 4.124, 4.124]}, "jump": {"sites": "from the Au site to another", "length, Å": 2.92, "in units of a, b and c": [0.0, 0.5, 0.5]}, "result": {"about": "K is the current's work over the whole jump, divided by the jump's length, the charge e and the current density. It's negative where the atom is pushed along the electrons' flow, towards the anode, and K over the metal's resistivity is the wind's part of this jump's effective charge Z*. The field's direct force isn't in it. An element's measured Z* combines all the jumps that carry it through the crystal, and a solute's also has the flow of vacancies around it.", "the wind's coefficient K, in µΩ·cm, for a current along the jump": {"r²SCAN": -691, "PBEsol": -617, "RPBE": -734, "LAK": -842}, "K with the Fermi level 0.05 eV lower and higher, in r²SCAN": [-637, -748], "direction": "As calculated, with the current along the jump, the wind pushes it along the electrons' flow in each method, and their range is 31% of their mean. This record's doubts may reach the sign too.", "the size of its mean force at 10 MA/cm², in r²SCAN, eV/µm": 0.69, "the highest energy over the start, with no current, eV": {"r²SCAN": 1.36, "PBEsol": 1.55, "RPBE": 1.29}, "rates": {"about": "The common logarithm of (kT/h) exp(−E/kT), per second, for this jump once the vacancy is there, with the highest energy as E. The prefactor is assumed, so it may be a power of ten or two off. In our tests, larger cells changed such barriers by up to 7%, or by up to about 2.5 powers of ten at 105 °C.", "105 °C": {"r²SCAN": -5.2, "PBEsol": -7.8, "RPBE": -4.3}, "400 °C": {"r²SCAN": 3.0, "PBEsol": 1.5, "RPBE": 3.5}}}, "along the path, in r²SCAN": {"the atom's progress along the jump at each image, Å": [-0.02, 0.04, 0.18, 0.45, 0.78, 1.12, 1.46, 1.8, 2.14, 2.47, 2.73, 2.88, 2.94], "energy at each image, eV": [0.0, 0.07, 0.24, 0.6, 1.02, 1.28, 1.36, 1.28, 1.02, 0.6, 0.24, 0.07, 0.0], "K in each stretch between images, µΩ·cm (none where the atom advances under 0.08 Å, though the work there counts in the whole)": [null, -785, -719, -699, -633, -588, -588, -633, -699, -721, -781, null], "its nearest atoms in r²SCAN, Å": {"at the start": ["1 Au at 2.79", "3 Au at 2.80", "1 Au at 2.83", "6 Au at 2.87"], "at the top": ["1 Au at 2.68", "3 Au at 2.69", "2 Au at 2.88", "2 Au at 2.89"]}, "the whole defect's resistivity, µΩ·cm per at.%": {"by our script, with Ziman's formula, along the jump": {"at the start": 16.8, "at the middle image": 10.5}, "at the start, as a mean over directions": {"by that formula": 17.2, "by the program's own solver, in r²SCAN": 16.0}}}, "doubts": ["Some of these results are doubtful; see the notes after them."], "series": ["The electrons' wind on dissolved Ta in conductors for wiring", "The electrons' wind on atoms that jump 2.92 Å into a vacancy of Au"], "structures, in r²SCAN": {"crystal": {"primitive vectors, Å": [[0.0, 2.0622, 2.0622], [2.0622, 0.0, 2.0622], [2.0622, 2.0622, 0.0]], "atoms, Å": ["Au 0 0 0"], "supercell, in primitive vectors": [[4, 0, 0], [0, 4, 0], [0, 0, 4]]}, "the jump's two sites, Å": [[0.0, 0.0, 0.0], [0.0, 2.0622, 2.0622]], "the atom and its nearest at the start, from its first site": ["Ta -0.001 -0.017 -0.016", "Au -1.891 0.079 2.041", "Au -1.901 2.033 0.078", "Au 1.898 2.035 0.074", "Au 1.901 0.082 2.035", "Au 0.001 -2.019 -2.019", "Au 2.041 -2.03 0.001", "Au -2.039 -2.037 0.006", "Au -2.041 -0.001 -2.036", "Au -0.003 2.021 -2.038", "Au 0.003 -2.034 2.029", "Au 2.039 0.003 -2.041", "Au -4.122 0.007 0.01", "Au 4.124 0.011 0.007", "Au -0.003 -4.165 0.003", "Au -0.001 0.002 -4.169", "Au 0 4.146 0.044", "Au 0.004 0.046 4.153"], "the atom and its nearest at the top, from its first site": ["Ta 0 1.031 1.031", "Au 2.27 2.043 0.015", "Au -2.27 0.019 2.047", "Au 2.271 0.013 2.044", "Au -2.271 2.05 0.018", "Au -0.006 -1.748 1.801", "Au 0.006 3.811 0.261", "Au 0 1.808 -1.753", "Au 0 0.255 3.815", "Au -2.093 4.067 2.09", "Au 2.093 -2.005 -0.028", "Au -2.091 2.09 4.07", "Au 2.09 -0.028 -2.008", "Au -2.094 -0.025 -2.008", "Au 2.094 2.087 4.07", "Au 2.096 4.07 2.091", "Au -2.096 -2.008 -0.029", "Au 0.002 4.063 4.064", "Au -0.002 -2.001 -2.002"]}, "notes_on_the_results": {"doubts": ["Even the cell's outer half moves by 0.07 Å (rms), so the strain fills the cell. "]}, "run_times": ["r²SCAN relaxation of the perfect crystal (1 atoms): 6 s on 8 vCPUs (AMD EPYC).", "r²SCAN relaxations and nudged elastic band in the DFT code (63 atoms): 5,802 s on 16 vCPUs (Intel Xeon).", "r²SCAN single points along a jump, with their models in local orbitals, in the DFT code (63 atoms): 1,508 s on 16 vCPUs (Intel Xeon 6975P-C).", "PBEsol stresses of the perfect crystal, for its volume, in the DFT code (1 atoms): 8 s on 8 vCPUs (AMD EPYC).", "PBEsol single points along a jump, with their models in local orbitals, in the DFT code (63 atoms): 1,326 s on 16 vCPUs (AMD EPYC 9755).", "RPBE stresses of the perfect crystal, for its volume, in the DFT code (1 atoms): 7 s on 8 vCPUs (AMD EPYC).", "RPBE single points along a jump, with their models in local orbitals, in the DFT code (63 atoms): 1,282 s on 16 vCPUs (AMD EPYC 9755).", "LAK stresses of the perfect crystal, for its volume, in the DFT code (1 atoms): 8 s on 8 vCPUs (AMD EPYC).", "LAK single points along a jump, with their models in local orbitals, in the DFT code (63 atoms): 1,954 s on 16 vCPUs (AMD EPYC 9755).", "r²SCAN residual resistivity in the DFT code (63 atoms): 194 s on 16 vCPUs (AMD EPYC 9755)."]}